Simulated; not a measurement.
{"fragment": "SiHCl2", "formula": "SiHCl2", "face": "MnP-type RhSi(011)", "about": "Part of a network of reactions for the thermal atomic layer deposition of RhSi on itself. The slab was cut from the crystal at rev-vdW-DF2's lattice (a = 5.570, b = 3.107, c = 6.393 Å), and is 7.0 Å thick, with its lowest 50% of atoms held and Si outermost. In rev-vdW-DF2 it had the lowest surface energy of 38 endings of 9 low-index faces that aren't polar, each in its smallest cell, at chemical potentials midway between those of the film's equilibria with its two neighbouring solids. In rev-vdW-DF2's tests of this slab with Cl, CO and an adatom, a finer k-mesh than the energies' moved an energy of adsorption by up to 0.02 eV (1.2%), and more held layers by 0.05 eV (3.8%), where the percentages are of those energies' mean size. The film is taken to be this form of the crystal, though it may grow in another, or be amorphous.", "method": "Plane-wave PAW DFT. rev-vdW-DF2 made the structures and vibrations, from starts that learned potentials proposed, and r²SCAN+rVV10, optB88-vdW and RPBE are single points on those structures. optB88-vdW is close kin to rev-vdW-DF2, so their agreement shows little, and RPBE has no dispersion, so it binds large fragments too weakly. A star marks what is adsorbed. Each fragment is alone in its cell on a clean face, where a film that grows is crowded and rough. Energies are electronic, with no zero-point energy unless they say so. The slab is Rh48Si48, with its lowest 48 atoms held, in a cell of 1.58 nm² by 22.5 Å, with a dipole correction. Its k-mesh is 2×2 shifted for structures and 2×2 shifted for energies, which are extrapolated from a Gaussian smearing of 0.2 eV. Each energy had a search for lower electronic states. rev-vdW-DF2's also tested for a magnet, and the other methods have spin only where it found one. Free molecules and solids were relaxed in rev-vdW-DF2 too, in cells and meshes of their own, and each method has one cutoff for them and the slab. Atoms count as bonded within 1.22 times the sum of their covalent radii plus 0.1 Å, and hollows of different stacking aren't told apart. Wavenumbers are with the slab held still, so by the reduced mass the stretch of a bond to one of its atoms is too low, by up to about half where that atom is much the lighter.", "search": "The learned potential PET-MAD relaxed 112 starts, which were made by docking it at random sites. It then tried 64 changes to the lowest. Another learned potential relaxed 144 more starts. DFT relaxed 5 of the proposed structures.", "known_errors": ["Against 9 binding energies of H, O and small molecules on Ru, Rh and Ir, derived from measurements, the mean absolute error was 0.33 eV (29% of the mean size) in rev-vdW-DF2, 0.49 (43%) in r²SCAN+rVV10, 0.33 (29%) in optB88-vdW and 0.29 (25%) in RPBE. In rev-vdW-DF2, all of them were too strong. RPBE's error is mostly that of NH₃ and two alkanes, which it binds too weakly or not at all. In rev-vdW-DF2, 7 differences between them of over 0.2 eV (0.61 on average) were 25% off, and 100% had the right sign. So rev-vdW-DF2 missed our pass mark (0.2 eV and 25%, with differences under 50% off and 85% right in sign). Trends between faces are barely tested. No measured case had a halogen, a precursor or a large ligand, or was on Mo or a compound.", "A random 75 early fragments were searched again, about three times as hard and from another seed. In rev-vdW-DF2 that found a state over 0.1 eV lower (3% of a mean formation energy) in 6 of them, by at most 0.8 eV. The larger ones among them had had about 50 to 65 starts on PET-MAD, where later ones have 112."], "first_starts_that_became_something_else_on_PET-MAD": {"SiHCl* + Cl*": 10, "SiCl2* + H*": 4, "SiCl* + Cl* + H*": 3}, "formation_energy_eV": {"reaction": "2 HCl(g) + SiH4(g) → SiHCl2* + 2.5 H2(g)", "rev-vdW-DF2": -3.05, "r²SCAN+rVV10": -3.23, "optB88-vdW": -3.02, "RPBE": -2.01, "range": "1.22 eV, 43% of their mean size (0.21 eV without RPBE)", "signs": "agree"}, "in_rev-vdW-DF2": {"bonded": "Cl to 1 Si; Si to 2 Rh; H to 1 Rh", "bonds_to_the_slab_Å": {"Cl1–Si(s)": [2.52], "Si2–Rh(s)": [2.3, 2.44], "H3–Rh(s)": [1.89]}, "own_bonds_Å": {"Cl1–Si2": 2.21, "Si2–H3": 1.6, "Si2–Cl4": 2.07}, "bader_charge_e": 0.07, "bader_charges_e": {"Cl1": -0.69, "Si2": 2.0, "H3": -0.51, "Cl4": -0.74}, "work_function_eV": {"clean": 4.84, "with_it": 4.85}, "d_band_centre_of_the_bonded_atoms_when_clean_eV": -2.06, "largest_move_of_a_slab_atom_Å": 0.25, "wavenumbers_cm-1": "52 67 75 135 145 210 284 378 531 611 948 1575", "structure_Å": "Cl1 0.00 0.00 2.41; Si2 1.81 0.74 1.38; H3 2.65 -0.62 1.52; Cl4 2.64 1.99 2.81; Si(s) -0.87 0.27 0.06; Rh(s) 1.12 1.47 -0.69; Rh(s) 3.15 -0.45 -0.29"}, "doubts": ["Some of these results are doubtful; see the notes after them."], "notes_on_the_results": {"doubts": ["In DFT 4 of its 5 starts didn't stay whole, and the lowest of those became SiHCl* + Cl*, so this minimum may be a high and short-lived one, whose energy is no guide to how strongly the face binds it."]}, "run_times": ["a search for a fragment's poses with the learned potential PET-MAD (100 atoms): 365 s on 16 vCPUs (Intel Xeon).", "relaxations with a learned potential, and not DFT (100 atoms): 16 s on one shared H100.", "rev-vdW-DF2 relaxation of a slab, 6 runs (96 to 100 atoms): 34 to 495 s each on 16 vCPUs (AMD EPYC, Intel Xeon).", "rev-vdW-DF2 single point on a slab, with a search for lower electronic states, 3 runs (96 to 100 atoms): 20 to 224 s each on 16 vCPUs (AMD EPYC).", "r²SCAN+rVV10 single point on a slab, with a search for lower electronic states, 2 runs (96 to 100 atoms): 98 to 180 s each on 16 vCPUs (AMD EPYC).", "optB88-vdW single point on a slab, with a search for lower electronic states, 2 runs (96 to 100 atoms): 29 to 34 s each on 16 vCPUs (AMD EPYC).", "RPBE single point on a slab, with a search for lower electronic states, 2 runs (96 to 100 atoms): 19 to 27 s each on 16 vCPUs (AMD EPYC).", "rev-vdW-DF2 force constants of an adsorbate by finite differences in the DFT code (100 atoms): 522 s on 16 vCPUs (AMD EPYC)."]}